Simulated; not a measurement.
{"formula": "Sn6Se5S", "space_group": "C2/m", "property": "electric field gradients and quadrupole couplings", "method": {"name": "r²SCAN+rVV10", "program": "dft", "known_error": "These runs use's own PAW data, which differ from the ground state's."}, "notes": ["The gradients are for atoms at rest. Vzz is the tensor's principal value of largest size. A coupling is the size of eQVzz/h, for the isotope's tabulated quadrupole moment Q (Stone, IAEA, INDC(NDS)-0833, 2021). A site's number counts its element's sites in the structure's order.", "Spin–orbit coupling is left out, which can move the gradients at and beside Sn. In our tests it moved some heavy elements' by next to nothing, and Bi's in Bi₂Se₃ by over half.", "The remaining notes are on the crystal's structure and ground state.", "The ground state's two gaps alone don't show whether spin–orbit coupling has inverted the bands."], "caution": "The crystal's structure or ground state is in some doubt; see the notes after the results.", "values": {"sites": {"Sn1": {"Vzz_1e21_V_per_m2": 2.69, "asymmetry": 0.06}, "Sn2": {"Vzz_1e21_V_per_m2": 2.13, "asymmetry": 0.24}, "Se1": {"Vzz_1e21_V_per_m2": 2.4, "asymmetry": 0.54}, "Se2": {"Vzz_1e21_V_per_m2": 1.3, "asymmetry": 0.67}, "Se3": {"Vzz_1e21_V_per_m2": -1.46, "asymmetry": 0.13}, "S": {"Vzz_1e21_V_per_m2": 0.37, "asymmetry": 0.58, "Vzz_axis": "at 14° to its shortest bond (to Sn)", "isotope": "33S", "quadrupole_coupling_size_MHz": 0.622, "highest_NQR_line_MHz": 0.328}}}, "structure": {"cell": {"a": 7.289, "b": 12.637, "c": 7.292, "beta": 109.5}, "sites": [["Sn", "4i", 0.2554, 0, 0.7449], ["Sn", "8j", 0.246, 0.3364, 0.7475], ["Se", "2a", 0, 0, 0], ["Se", "4g", 0, 0.33, 0], ["Se", "4h", 0, 0.1654, 0.5], ["S", "2d", 0, 0.5, 0.5]], "relaxed_in": "r²SCAN+rVV10", "starting_structure": "a calculated one from the Alexandria database"}, "ground_state": {"method": "r²SCAN+rVV10", "program": "dft", "energy_above_hull_meV_per_atom": 54, "magnetic_order": "none"}, "notes_on_the_results": {"notes": ["By Löwdin's projections in the DFT code, S's p orbital along the axis of Vzz holds 1.53 electrons, and the two across it 1.54 each on average. These counts move charge from anions to cations, so they compare only between sites with like neighbours, and to about 0.03 electron. In our tests an imbalance of under 0.2 electron followed the gradient poorly.", "At Sn1, Sn2, Se1, Se2 and Se3, a coarser mesh of k-points may change the gradient by up to a quarter, or by 0.04 × 10²¹ V/m² where it is small.", "The remaining notes are on the crystal's structure and ground state.", "The ground state's bands, in r²SCAN+rVV10, touch or overlap only slightly, and that functional can close a real gap."]}, "run_times": {"this_property": ["r²SCAN+rVV10 single point with electric field gradients (12 atoms, 600 k-points): 42 s on 16 vCPUs (Intel Xeon).", "r²SCAN+rVV10 single point with electric field gradients on a coarser k-mesh as a check (12 atoms, 288 k-points): 2.2 min on 4 vCPUs (Intel Xeon).", "r²SCAN+rVV10 single point (12 atoms, 5×5×5 k-mesh): 13 s on 16 vCPUs (AMD EPYC).", "Together these used 23 vCPU-minutes."]}}